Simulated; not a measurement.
{"formula": "La2SiTe", "space_group": "P6_3/mmc", "property": "relaxed structure and formation energy", "method": {"name": "r²SCAN+rVV10", "program": "dft"}, "notes": ["A learned potential took the relaxation's first steps, and DFT finished it. No distortion of lower symmetry was looked for, except any that an order of spins or orbitals brings, so the crystal may be unstable against one.", "The values with spin–orbit coupling rest on a further run, with no atom moved. All the others leave it out.", "The hull is built from a list of measured and predicted phases of these elements, in the same method. Most of those were relaxed by a learned potential and then loosely by DFT, which in a few left the potential's cell as it was.", "The formation energy is relative to double hcp La, diamond Si and trigonal Te.", "Our list of phases has no other structure of this formula, so none was compared."], "caution": "Some of these results are doubtful; see the notes after them.", "structure": {"cell": {"a": 4.455, "c": 15.307}, "sites": [["La", "4f", "1/3", "2/3", 0.6095], ["Si", "2a", 0, 0, 0], ["Te", "2c", "1/3", "2/3", 0.25]], "relaxed_in": "r²SCAN+rVV10", "before_relaxation": {"source": "a calculated one from the Alexandria database", "space_group": "P6_3/mmc", "cell": {"a": 4.453, "c": 15.333}, "sites": [["La", "4f", "1/3", "2/3", 0.6095], ["Si", "2a", 0, 0, 0], ["Te", "2c", "1/3", "2/3", 0.25]]}}, "values": {"formation_energy_eV_per_atom": -1.324, "energy_above_hull_meV_per_atom": 64, "cohesive_energy_eV_per_atom": 5.27, "band_gap_eV": 0.0, "states_at_fermi_level_per_eV_per_atom": 0.07, "unenhanced_sommerfeld_coefficient_mJ_per_K2_per_mol_of_atoms": 0.17, "density_g_per_cm3": 5.47, "volume_Å3_per_atom": 32.89, "magnetic_order": "none", "formation_energy_with_spin_orbit_eV_per_atom": -1.323, "band_gap_with_spin_orbit_eV": 0.0, "states_at_fermi_level_with_spin_orbit_per_eV_per_atom": 0.07, "dimensions_of_bonding": 3, "is_polar": false, "nearest_neighbours_Å": {"La–Si": 3.07, "La–Te": 3.35}, "neighbours": {"La": "3 Si at 3.07 Å and 3 Te at 3.35 Å", "Si": "6 La at 3.07 Å [octahedron, angles 87 to 93°]", "Te": "6 La at 3.35 Å [TeLa₆ trigonal prism]"}, "lowest_mixture_of_other_formulas": [{"formula": "La3SiTe2", "space_group": "Fddd", "share_of_atoms": 0.75, "formation_energy_eV_per_atom": -1.576, "structure_is_from": "Alexandria"}, {"formula": "LaSi", "space_group": "Cmcm", "share_of_atoms": 0.25, "formation_energy_eV_per_atom": -0.824, "structure_is_from": "the Materials Project"}], "energy_above_that_mixture_meV_per_atom": 64}, "notes_on_the_results": {"notes": ["The states at the Fermi level are averaged over about 0.1 eV. Its bands overlap so little that this average may be what gives it most of them, so they and the Sommerfeld coefficient are only rough.", "Through its 3 Te, La shares a face with 1 La, and corners with 12 La (La–Te–La 83 to 135°). That count leaves out Si.", "No lower state came from starting with parallel spins.", "It has no gap, as the valence and conduction bands overlap, by at least 0.11 eV.", "With spin–orbit coupling it has no gap, as the valence and conduction bands overlap by at least 0.18 eV. Without it there is none, as they overlap by at least 0.11 eV. The two overlaps come from different k-points, so a change in them needn't all be the coupling's.", "Its bands, in r²SCAN+rVV10, touch or overlap only slightly, and that functional can close a real gap."], "on_the_method": {"known_error": "On compounds with a large volume per atom in our tests, it missed measured formation enthalpies by 0.06 eV per atom and volumes by 1.7% on average. Its competing phases and elements may have used any of our builds. Put on one zero, their energies agreed within 0.13 meV per atom in nine of ten, but about one magnetic run in fifty ended in another state."}}, "run_times": {"relaxation_and_ground_state": ["The learned potential PET-MAD, first guess at the structure, which DFT may not use (8 atoms): 11 s on 4 vCPUs (Intel Xeon).", "r²SCAN+rVV10 single point, 5 runs (8 atoms): from 9 s (192 k-points, light settings) to 19 s (192 k-points, spin-polarised, light settings) on 4 vCPUs (Intel Xeon), summing to 80 s.", "r²SCAN+rVV10 relaxation (8 atoms, 243 k-points, 4 steps): 9 s on 16 vCPUs (Intel Xeon).", "r²SCAN+rVV10 single point with band energies, 2 runs (8 atoms, 243 k-points): 8 s (bands at 101 k-points) and 13 s (bands at 248 k-points) on 16 vCPUs (Intel Xeon).", "r²SCAN+rVV10 single point with band energies (8 atoms, 243 k-points, bands at 18 k-points): 19 s on 4 vCPUs (Intel Xeon).", "r²SCAN+rVV10 single point with density of states (8 atoms, 98 k-points, 784-point k-mesh for the density of states): 27 s on 4 vCPUs (Intel Xeon).", "r²SCAN+rVV10+SOC single point with density of states (8 atoms, 98 k-points, 784-point k-mesh for the density of states): 20 s on 16 vCPUs (Intel Xeon).", "r²SCAN+rVV10+SOC single point with band energies (8 atoms, 98 k-points, bands at 9 k-points): 19 s on 16 vCPUs (Intel Xeon).", "Together these used 28 vCPU-minutes."]}}